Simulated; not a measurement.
{"formula": "YBi(BO3)2", "space_group": "R-3", "property": "spin–orbit splittings at the band edges", "method": {"name": "r²SCAN with spin–orbit coupling", "program": "dft", "known_error": "In our tests on 11 semiconductors with no atom heavier than tellurium, r²SCAN's split-off energies were typically 5% under the measured ones (in Carrier and Wei, arXiv:cond-mat/0403409), while its gaps are usually too narrow, and its spin splittings have had only one test against measurement (Sakano et al., arXiv:1205.3005)."}, "notes": ["The bands, and so the gap, were made self-consistent with spin–orbit coupling, with no atom moved.", "The crystal has an inversion, which with time reversal keeps every level twofold, so no band's spins are split.", "Coordinates of k are in the reciprocal axes of the conventional cell.", "The remaining notes are on the crystal's structure and ground state.", "With spin–orbit coupling a gap in r²SCAN is usually too narrow, so it needn't be nearer the real one than the gap without."], "values": {"r²SCAN_gap_without_the_coupling_eV": 4.32, "r²SCAN_gap_with_the_coupling_eV": 3.5, "valence_top_at": "near k = (0.19, 0.16, 0.47)", "conduction_bottom_at": "zone-boundary point k = (0.5, 0, 0.5)", "valence_spin_splitting_meV": 0, "valence_spin_splitting_coefficient_α_eV_Å": 0, "conduction_spin_splitting_meV": 0, "conduction_spin_splitting_coefficient_α_eV_Å": 0}, "structure": {"cell": {"a": 5.052, "c": 16.888}, "sites": [["Y", "3a", 0, 0, 0], ["Bi", "3b", 0, 0, 0.5], ["B", "6c", 0, 0, 0.2512], ["O", "18f", 0.0155, 0.2802, 0.7485]], "relaxed_in": "r²SCAN", "starting_structure": "a calculated one, made by putting other elements into a structure from the Materials Project or the Crystallography Open Database and relaxing it with the learned potential PET-OMat"}, "ground_state": {"method": "r²SCAN", "program": "dft", "energy_above_hull_meV_per_atom": 23, "magnetic_order": "none"}, "notes_on_the_results": {"notes": ["Without the coupling, the conduction edge at the zone-boundary point k = (0.5, 0, 0.5) has three levels within 1.29 eV. With it, the second pair of levels there lies 1.70 eV higher than the first, and the third 2.31 eV higher. The closest fit to one threefold level has a split-off energy of 1.75 eV. That doesn't count as a value, since levels so far apart may be unrelated, and fit by chance.", "Without the coupling, the valence edge isn't a threefold level that lies clear of the other bands, so it gets no split-off energy.", "The remaining notes are on the crystal's structure and ground state.", "Without spin–orbit coupling, a wide gap in r²SCAN of an oxide of Bi is typically within about 10% of the measured edge of absorption."]}, "run_times": {"this_property": ["r²SCAN+SOC single point with band energies (10 atoms, 81 k-points, with a search for the band edges over many further k-points): 8 s on 16 vCPUs (AMD EPYC)."]}}